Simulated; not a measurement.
{"conductor": "Zr (hcp)", "boundary": "Σ7 (21-30)[0001] symmetric tilt boundary", "disorientation_deg": 21.8, "series": ["The resistance of grain boundaries in Zr (hcp): symmetric tilt about [0001]", "The resistance of grain boundaries in Zr (hcp): twins by 180° about the boundary's normal", "The resistance of the Σ7 (21-30)[0001] symmetric tilt boundary in hcp conductors"], "method": "Landauer transmission at zero bias between two semi-infinite perfect crystals, from plane-wave PAW DFT in our DFT code, in r²SCAN, PBEsol and LAK (the meta-GGA of Lebeda, Aschebrock and Kümmel), all on one structure. The junction's potential comes from a slab of 101 atoms, with about 15 Å or more of each crystal, k-points that span 38 Å or more, a Gaussian smearing of 0.1 eV and no search for lower electronic states. Each crystal's potential comes from a bulk run of its own. The plane waves fade out smoothly around 300 eV in r²SCAN, 300 eV in PBEsol and 570 eV in LAK. The conductance per area, G, is averaged over the electrons' energies at 300 K, with the atoms at rest, and is summed over 420 inequivalent k-points in r²SCAN, which the program refined. With G₁ and G₂ the perfect crystals' ballistic conductances, the specific resistance is 1/G − (1/G₁ + 1/G₂)/2, a formula that takes the arriving electrons' directions to be randomised. 1 fΩ m² is 10⁻¹⁵ Ω m². In r²SCAN, PBEsol and LAK we left out the program's second self-consistent run, at 300 K and on refined k-points.", "structure_found_by": "The clean boundary is flat, ordered and at 0 K. 2,230 trials on interatomic potentials, ranked by the learned potential PET-MAD, proposed its forms. r²SCAN relaxed the best in a periodic bicrystal, whose boundaries are about 12 Å apart, and this is the lowest that ended soundly, or the simplest that ties with it. It was then set between two perfect crystals at r²SCAN's lattice, which were held at the offset of that bicrystal's grains, and r²SCAN relaxed the 24 Å between them again, in a slab with about 7 Å or more of each.", "tests": "On 15 ordered grain boundaries in 11 conductors, 25 Å of each crystal in the slab changed the resistance by at most 0.5%. Relaxing a region about 10 Å thicker around each of those boundaries changed its resistance by at most 2%. As a second code, SIESTA with TBtrans repeated 200 of our smaller ordered boundaries in PBEsol, on the same structures and by the same formula. Of those, 95 had a guest, and 183 were drawn at random. It gave no result on 2 more. Our DFT code's whole resistance differed from SIESTA's by a median 1.3%, and by at most 20%.", "lab_check": "This method missed its lab check. As a share of what measured polycrystals show for each boundary crossed, which is itself uncertain by up to twofold, the median resistance of clean coincidence boundaries was about 90% in Al, 20% in Cu and 20% in Ni. Against less certain measurements it was about 50% in Au and 80% in Mo. Aluminium's coherent twin resisted 9 times as much as in its one measurement, in each of two programs. Earlier studies by this method missed too, as real boundaries in bulk metals resisted more than the calculated ones.", "doubts": ["Some of these results are doubtful; see the notes after them."], "results": {"r²SCAN": {"specific_resistance_fOhm_m2": 2.43, "conductance_per_fOhm_m2": 0.2229, "perfect_crystal's_ballistic_conductance_per_fOhm_m2": 0.486, "percent_of_channels_reflected": 54.1, "program's_estimate_of_the_k_sum's_error_in_the_conductance_percent": 0.6}, "PBEsol": {"specific_resistance_fOhm_m2": 2.26, "conductance_per_fOhm_m2": 0.2382, "perfect_crystal's_ballistic_conductance_per_fOhm_m2": 0.515, "percent_of_channels_reflected": 53.7, "program's_estimate_of_the_k_sum's_error_in_the_conductance_percent": 0.7}, "LAK": {"specific_resistance_fOhm_m2": 2.75, "conductance_per_fOhm_m2": 0.2055, "perfect_crystal's_ballistic_conductance_per_fOhm_m2": 0.473, "percent_of_channels_reflected": 56.6, "program's_estimate_of_the_k_sum's_error_in_the_conductance_percent": 0.8}}, "range_across_methods_as_percent_of_their_mean": 20.1, "resistivity_that_one_such_boundary_across_a_line_every_10_nm_would_add_uOhm_cm": {"r²SCAN": 24.3, "PBEsol": 22.6, "LAK": 27.5}, "copper_calculated_likewise": {"boundary": "Σ5 (210)[001] symmetric tilt boundary", "specific_resistance_fOhm_m2": {"r²SCAN": 0.142, "PBEsol": 0.14, "LAK": 0.146}, "this_boundary's_over_that": {"r²SCAN": 17, "PBEsol": 16, "LAK": 19}}, "the_boundary": {"about": "In r²SCAN, for the clean boundary in the periodic bicrystal. A bond joins atoms within 3.9 Å. An atom is disturbed if its neighbours lie, as a root mean square, over a tenth of the shortest bond from their places in either grain. The grains are distorted even in their middles, so the bicrystal's two boundaries interact. ", "lattice_constants_A": [3.245, 3.245, 5.154], "energy_J_m2": 0.507, "excess_volume_A3_per_A2": 0.01, "repeat's_area_A2": 44.3, "the_boundary's_plane_is": "a mirror", "disturbed_atoms_per_nm2": 24.9, "net_bonds_missing_per_nm2": 0.0, "shortest_distances_A": {"bicrystal": {"Zr–Zr": 2.87}, "bulk": {"Zr–Zr": 3.19}}}, "its_electrons": {"method": "r²SCAN", "percent_reflected_at_0.15_eV_below_the_Fermi_level_at_it_and_0.15_eV_above": [52, 54, 55]}, "structure": {"repeat_in_the_plane_A": [[5.154, 0.0, 0.0], [0.0, 8.5857, 0.0]], "lower_crystal": {"fills_the_heights_below_A": 0.273, "vectors_A": [[5.154, 0.0, 0.0], [0.0, 8.5857, 0.0], [0.0, -3.0663, 1.0622]], "atoms_A": [["Zr", 3.866, 0.613, 5.407], ["Zr", 1.289, 2.453, 5.761]]}, "atoms_between_A": [["Zr", 1.289, 0.608, 0.462], ["Zr", 3.866, 4.285, 1.164], ["Zr", 1.289, 6.145, 1.487], ["Zr", 3.866, 1.224, 2.25], ["Zr", 1.289, 3.062, 2.578], ["Zr", 3.866, 6.743, 3.233], ["Zr", 1.289, -0.022, 3.703], ["Zr", 3.866, 3.663, 4.363], ["Zr", 1.289, 5.542, 4.643], ["Zr", 3.866, 0.603, 5.487], ["Zr", 1.289, 2.427, 5.771], ["Zr", 3.866, 6.155, 6.354], ["Zr", 1.289, 7.931, 7.015], ["Zr", 3.866, 3.05, 7.545], ["Zr", 1.289, 4.929, 7.725], ["Zr", 3.866, 0.027, 8.797], ["Zr", 1.289, 1.774, 8.993], ["Zr", 3.866, 5.593, 9.353], ["Zr", 1.289, 7.321, 10.538], ["Zr", 3.866, 2.651, 10.68], ["Zr", 1.289, 4.32, 10.735], ["Zr", 1.289, 1.522, 12.231], ["Zr", 3.866, 5.63, 12.231], ["Zr", 3.866, 8.526, 12.231], ["Zr", 1.289, 4.32, 13.726], ["Zr", 3.866, 2.651, 13.781], ["Zr", 1.289, 7.321, 13.923], ["Zr", 3.866, 5.593, 15.108], ["Zr", 1.289, 1.774, 15.469], ["Zr", 3.866, 0.027, 15.665], ["Zr", 1.289, 4.929, 16.736], ["Zr", 3.866, 3.05, 16.916], ["Zr", 1.289, 7.931, 17.447], ["Zr", 3.866, 6.155, 18.108], ["Zr", 1.289, 2.427, 18.691], ["Zr", 3.866, 0.603, 18.974], ["Zr", 1.289, 5.542, 19.818], ["Zr", 3.866, 3.663, 20.098], ["Zr", 1.289, -0.022, 20.758], ["Zr", 3.866, 6.743, 21.229], ["Zr", 1.289, 3.062, 21.884], ["Zr", 3.866, 1.224, 22.211], ["Zr", 1.289, 6.145, 22.974], ["Zr", 3.866, 4.285, 23.297], ["Zr", 1.289, 0.608, 23.999]], "upper_crystal": {"fills_the_heights_above_A": 24.188, "vectors_A": [[-5.154, 0.0, 0.0], [0.0, -8.5857, 0.0], [0.0, 3.0663, 1.0622]], "atoms_A": [["Zr", 1.289, 7.972, 17.638], ["Zr", 3.866, 6.133, 17.992]]}}, "notes_on_the_results": {"doubts": ["Few or none of the search's random starts led straight to this form, so a lower one may well exist.", "The bicrystal in which it was searched was distorted even in its grains' middles, so thicker grains may have another form."]}, "run_times": ["r²SCAN relaxation between two leads, in our DFT code (71 atoms): 82 s on 32 vCPUs (Intel Xeon).", "r²SCAN transmission in our DFT code (101 atoms): 530 s on 32 vCPUs (AMD EPYC).", "PBEsol transmission in our DFT code (101 atoms): 1,714 s on 32 vCPUs (Intel Xeon).", "LAK transmission in our DFT code (101 atoms): 1,862 s on 32 vCPUs (AMD EPYC 9755)."]}